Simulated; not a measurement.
{"formula": "Sr2Zn(SeO3)3", "space_group": "P-1", "property": "electric field gradients and quadrupole couplings", "method": {"name": "r²SCAN", "program": "dft", "known_error": "In our tests on 74 crystals, 83 quadrupole couplings of various elements lay typically 10% from the measured ones, and within 25% four times in five, though small ones can be far off."}, "notes": ["The gradients are for atoms at rest. Vzz is the tensor's principal value of largest size. A coupling is the size of eQVzz/h, for the isotope's tabulated quadrupole moment Q (Stone, IAEA, INDC(NDS)-0833, 2021). A site's number counts its element's sites in the structure's order.", "The remaining notes are on the crystal's structure and ground state.", "The gap in r²SCAN is typically 20 to 30% too narrow, by our tests."], "caution": "Some of these results are doubtful; see the notes after them.", "values": {"sites": {"Sr1": {"Vzz_1e21_V_per_m2": -5.04, "asymmetry": 0.44, "isotope": "87Sr", "quadrupole_coupling_size_MHz": 37.2, "highest_NQR_line_MHz": 6.1}, "Sr2": {"Vzz_1e21_V_per_m2": -4.08, "asymmetry": 0.14, "isotope": "87Sr", "quadrupole_coupling_size_MHz": 30.1, "highest_NQR_line_MHz": 5.0}, "Zn": {"Vzz_1e21_V_per_m2": 1.72, "asymmetry": 0.8, "Vzz_axis": "at 26° to its shortest bond (to O)", "isotope": "67Zn", "quadrupole_coupling_size_MHz": 5.07, "highest_NQR_line_MHz": 1.39}, "Se1": {"Vzz_1e21_V_per_m2": -35.3, "asymmetry": 0.03}, "Se2": {"Vzz_1e21_V_per_m2": -35.2, "asymmetry": 0.07}, "Se3": {"Vzz_1e21_V_per_m2": -35.3, "asymmetry": 0.1}, "O1": {"Vzz_1e21_V_per_m2": 13.5, "asymmetry": 0.12, "isotope": "17O", "quadrupole_coupling_size_MHz": 8.38, "highest_NQR_line_MHz": 2.51}, "O2": {"Vzz_1e21_V_per_m2": 14.0, "asymmetry": 0.08, "isotope": "17O", "quadrupole_coupling_size_MHz": 8.65, "highest_NQR_line_MHz": 2.59}, "O3": {"Vzz_1e21_V_per_m2": 13.3, "asymmetry": 0.26, "isotope": "17O", "quadrupole_coupling_size_MHz": 8.22, "highest_NQR_line_MHz": 2.43}, "O4": {"Vzz_1e21_V_per_m2": 13.0, "asymmetry": 0.17, "isotope": "17O", "quadrupole_coupling_size_MHz": 8.06, "highest_NQR_line_MHz": 2.4}, "O5": {"Vzz_1e21_V_per_m2": 13.6, "asymmetry": 0.16, "isotope": "17O", "quadrupole_coupling_size_MHz": 8.43, "highest_NQR_line_MHz": 2.52}, "O6": {"Vzz_1e21_V_per_m2": 13.9, "asymmetry": 0.29, "isotope": "17O", "quadrupole_coupling_size_MHz": 8.61, "highest_NQR_line_MHz": 2.54}, "O7": {"Vzz_1e21_V_per_m2": 13.7, "asymmetry": 0.26, "isotope": "17O", "quadrupole_coupling_size_MHz": 8.48, "highest_NQR_line_MHz": 2.51}, "O8": {"Vzz_1e21_V_per_m2": 13.7, "asymmetry": 0.02, "isotope": "17O", "quadrupole_coupling_size_MHz": 8.47, "highest_NQR_line_MHz": 2.54}, "O9": {"Vzz_1e21_V_per_m2": 14.0, "asymmetry": 0.18, "isotope": "17O", "quadrupole_coupling_size_MHz": 8.69, "highest_NQR_line_MHz": 2.59}}}, "structure": {"cell": {"a": 7.362, "b": 7.619, "c": 8.743, "alpha": 103.23, "beta": 105.37, "gamma": 95.38}, "sites": [["Sr", "2i", 0.1243, 0.4828, 0.306], ["Sr", "2i", 0.2541, 0.9128, 0.11], ["Zn", "2i", 0.4107, 0.6599, 0.7464], ["Se", "2i", 0.1366, 0.9155, 0.7042], ["Se", "2i", 0.2635, 0.3626, 0.912], ["Se", "2i", 0.4038, 0.2108, 0.5443], ["O", "2i", 0.0093, 0.1245, 0.1811], ["O", "2i", 0.0244, 0.2984, 0.8547], ["O", "2i", 0.1321, 0.6973, 0.5955], ["O", "2i", 0.2734, 0.5902, 0.9135], ["O", "2i", 0.3236, 0.3597, 0.1136], ["O", "2i", 0.3327, 0.4205, 0.5698], ["O", "2i", 0.3538, 0.9448, 0.8482], ["O", "2i", 0.3731, 0.748, 0.3275], ["O", "2i", 0.4365, 0.1824, 0.356]], "relaxed_in": "r²SCAN", "starting_structure": "a guess, made by putting other elements into another crystal's structure, and relaxing or resizing it with learned potentials"}, "ground_state": {"method": "r²SCAN", "program": "dft", "energy_above_hull_meV_per_atom": 0, "magnetic_order": "none"}, "notes_on_the_results": {"notes": ["Where the asymmetry is near 1, Vzz's sign and axis say little."]}, "run_times": {"this_property": ["r²SCAN single point with electric field gradients (30 atoms, 100 k-points): 27 s on 16 vCPUs (AMD EPYC)."]}}